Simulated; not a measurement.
{"material": "amorphous Si₈₃B₁₇ oxide", "nominal_atomic_percent": {"B": 5.83, "O": 65.69, "Si": 28.47}, "how_its_cells_were_made": "The learned potential PET-MAD-S 1.6 cooled 6 melts of about 102 atoms (starting temperature 4300 to 4500 K) at 120 K/ps, with its pressure corrected to DFT's, to 45% of their starting temperature, and then to 300 K in a few ps. VASP, in r²SCAN+rVV10 without spin, then relaxed each glass's atoms and volume at 0 K. Springs kept the hot anions from pairing. So fast a quench leaves more disorder than a real glass has, and the composition may really crystallise or unmix.", "cell": "Number 2 of 6. One cell's values scatter about the glass's.", "atoms_in_the_cell": {"B": 6, "O": 67, "Si": 29}, "structure": {"method": "A learned potential's quench, last relaxed in r²SCAN+rVV10 by our DFT code.", "cubic_cell_side_angstrom": 11.346, "positions_angstrom": {"B": [[2.0, 3.03, 7.27], [6.72, 1.98, 0.31], [7.48, 7.01, 10.33], [10.32, 0.7, 1.67], [1.63, 9.39, 2.27], [1.68, 2.93, 3.0]], "O": [[0.78, 6.1, 1.49], [1.56, 8.08, 9.06], [0.57, 10.27, 10.24], [4.64, 11.24, 3.91], [5.81, 0.95, 8.38], [7.08, 10.61, 2.94], [7.55, 5.64, 10.29], [2.56, 8.88, 1.39], [6.68, 1.29, 4.46], [3.91, 6.77, 2.17], [10.14, 6.81, 2.96], [2.01, 10.46, 3.07], [10.02, 1.86, 2.33], [5.5, 10.11, 10.08], [1.38, 3.53, 1.82], [10.09, 3.51, 9.08], [3.91, 8.84, 3.64], [2.3, 3.55, 6.05], [5.06, 5.11, 10.46], [7.1, 3.79, 4.31], [7.41, 10.02, 0.44], [2.77, 10.56, 5.56], [10.44, 1.45, 7.48], [2.87, 5.74, 9.03], [2.95, 2.78, 3.49], [1.21, 10.32, 7.73], [10.22, 0.98, 10.08], [8.53, 7.78, 9.88], [0.7, 2.48, 3.82], [3.64, 0.51, 9.72], [7.99, 5.35, 2.45], [0.21, 5.89, 8.77], [7.04, 2.58, 6.65], [6.4, 7.68, 10.83], [5.12, 9.03, 1.21], [8.59, 5.96, 4.9], [0.49, 4.29, 10.8], [3.37, 3.2, 9.85], [6.92, 3.33, 0.12], [3.48, 5.12, 4.32], [8.79, 8.57, 5.4], [6.4, 3.6, 8.91], [8.99, 11.12, 6.04], [0.46, 8.7, 2.42], [8.78, 6.96, 7.45], [1.12, 3.65, 8.12], [2.6, 1.89, 7.74], [10.77, 6.74, 5.88], [8.19, 1.71, 8.85], [6.63, 10.18, 5.48], [7.44, 1.29, 1.24], [10.45, 8.88, 8.47], [5.88, 6.22, 3.94], [4.8, 3.0, 5.36], [1.85, 6.72, 6.77], [1.36, 1.51, 10.15], [10.12, 4.22, 3.54], [5.77, 1.3, 10.94], [0.84, 8.87, 5.56], [5.32, 4.49, 2.41], [2.8, 5.1, 0.25], [1.24, 6.79, 4.04], [0.23, 0.09, 5.56], [7.97, 9.4, 7.75], [9.42, 11.02, 1.68], [0.14, 0.56, 0.96], [9.82, 1.99, 4.98]], "Si": [[1.33, 4.76, 0.77], [0.6, 9.37, 8.9], [9.2, 7.07, 5.89], [2.74, 1.79, 9.36], [6.37, 2.67, 5.2], [7.81, 11.09, 1.58], [10.21, 0.82, 6.02], [10.45, 2.65, 3.65], [6.5, 4.4, 10.31], [0.36, 7.1, 2.69], [0.9, 7.26, 5.56], [4.5, 5.71, 3.21], [3.32, 10.32, 4.06], [3.52, 4.78, 10.19], [6.66, 4.93, 3.26], [9.25, 5.57, 3.46], [0.27, 0.45, 10.7], [0.13, 4.33, 9.21], [8.95, 8.27, 8.42], [1.64, 6.6, 8.4], [1.26, 10.32, 6.11], [6.23, 11.12, 4.21], [8.06, 9.82, 6.16], [9.76, 1.93, 8.86], [3.39, 3.58, 4.84], [6.11, 9.21, 11.29], [6.82, 2.22, 8.19], [3.94, 8.37, 2.07], [5.23, 0.33, 9.77]]}}, "density": {"method": "The volume that VASP's r²SCAN+rVV10 gave after the learned potential's quench.", "known_error": "It was 4% from the measured density (root mean square) in 45 oxide glasses and dense films.", "g_per_cm3": 2.22}, "thermal_conductivity": {"method": "Calculated by the harmonic theory of Allen and Feldman, in r²SCAN+rVV10 without spin, by our plane-wave PAW DFT code. That relaxed the cell's atoms again at its volume, to 0.003 eV/Å, and found its force constants by perturbation theory, at 500 eV and Γ. They were interpolated to 4×4×4 wavevectors, with the long-ranged forces of the Born charges. A mode's diffusivity sums its couplings to the others by the heat flux, and we gave that sum's delta function a Gaussian's standard deviation of 1.6 meV, which is four spacings of the lower half of the modes. The modes have Bose–Einstein statistics, and the structure is frozen at every temperature. Anharmonicity, the long free paths of sound waves, any electrons' heat and a film's interfaces are left out.", "known_error": "It usually reads low, and it failed its check on films. For about 55 bulk oxide glasses at room temperature, it gave a median 0.8 of the measured value, and 0.65 to 1.1 for eight in ten. About a quarter of those were measured as diffusivities, which we multiplied by our own heat capacities. For 19 oxide and nitride films the median was 0.8 too, but that range was 0.5 to 1.6, and it predicted the changes between one laboratory's films no better than assuming none. In–Zn and In–Ga–Zn oxides read 0.45 to 0.75, and no oxide of Hf or Zr could be checked. Other temperatures are nearly unchecked, and the cold values can be much lower still, as Si₃N₄'s was at 100 K.", "at_300_k_w_per_m_k": 0.898, "along_x_y_and_z_at_300_k_w_per_m_k": [0.876, 0.991, 0.828], "by_temperature_w_per_m_k": {"100 K": 0.456, "150 K": 0.627, "200 K": 0.746, "250 K": 0.833, "300 K": 0.898, "400 K": 0.99, "500 K": 1.05, "600 K": 1.09}}, "dielectric_response": {"method": "Perturbation theory in r²SCAN+rVV10 by our DFT code, on a shifted 2×2×2 mesh, with the ions' part from the harmonic modes at Γ. One soft mode can dominate that part in a cell.", "known_error": "These weren't themselves checked against measurements. In 356 oxide cells both constants were a median 2% above those of a method in VASP, whose static constant erred by about 25% against measured oxides. That one was 1.6 to 1.8 times too high for five of nine films with much La or Zr, and only 0.4 to 0.6 of the four highest measured constants, those of Nb₂O₅, SrTa₂O₆, LaLuO₃ and a bismuth borate.", "electronic_dielectric_constant": 2.16, "static_dielectric_constant": 3.75, "mean_born_charges_e": {"B": 2.22, "O": -1.59, "Si": 3.21}}, "run_times": ["r²SCAN+rVV10 relaxation, perturbation theory with a field and Allen–Feldman sums in our DFT code (102 atoms): 365 s on 16 vCPUs (AMD EPYC)."]}